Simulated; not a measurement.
{"formula": "Na3P3O6N3H3·H2O", "space_group": "C2", "property": "orbital make-up of the electronic states", "method": {"name": "r²SCAN, with Löwdin's projections of the states", "program": "our DFT code", "known_error": "In our tests on 61 crystals, our DFT code and VASP agreed within 0.05 eV on a centre and 1 point on a share nine times in ten, but another choice of orbitals often changes a share by 10 to 60% of itself, and typically moves a centre by 0.1 eV, or by 0.3 for an early metal's d and 0.7 for a metal's p."}, "notes": ["Our DFT code projects the states on free atoms' orbitals, made orthogonal by Löwdin's method, and our own script averages over energy, so counts and shares are approximate.", "A shell's centre is the mean energy of the middle 80% of its filled states, over all its element's atoms, and its marks are the means around their 10% and 90% points. Its count includes its share of the bonds, so a formally empty shell has one too.", "What a shell has below the lowest energy that is counted, as in the 2s bands of N, O and F, is left out, so its count can be short.", "Energies are from the valence-band top, and states are counted down to −12 eV. A shell may have gaps between its marks, so its centre is a mean and needn't be a level. Weight in a distant band can pull a mark far out, and the centre too.", "The shares of the highest filled and the lowest empty state are means over any states that are degenerate with them. Those within 0.3 eV can differ, since a flatter band nearby can outweigh that state.", "The remaining notes are on the crystal's structure and ground state.", "The gap in r²SCAN is typically 20 to 30% too narrow, by our tests."], "caution": "Some of these results are doubtful; see the notes after them.", "structure": {"cell": {"a": 9.814, "b": 12.214, "c": 7.627, "beta": 104.12}, "sites": [["Na", "2a", 0, 0, 0], ["Na", "2a", 0, 0.3001, 0], ["Na", "4c", 0.12, 0.1569, 0.3839], ["Na", "4c", 0.2244, 0.4468, 0.4306], ["P", "4c", 0.1386, 0.5338, 0.8076], ["P", "4c", 0.1451, 0.7758, 0.8291], ["P", "4c", 0.2293, 0.1463, 0.8431], ["O", "2b", 0, 0.3017, 0.5], ["O", "2b", 0, 0.9911, 0.5], ["O", "4c", 0.0186, 0.4523, 0.7657], ["O", "4c", 0.032, 0.8619, 0.792], ["O", "4c", 0.0787, 0.1488, 0.8541], ["O", "4c", 0.224, 0.2937, 0.2368], ["O", "4c", 0.2355, 0.6353, 0.3368], ["O", "4c", 0.2363, 0.0143, 0.2687], ["N", "4c", 0.0708, 0.6575, 0.7418], ["N", "4c", 0.192, 0.7593, 0.0551], ["N", "4c", 0.1916, 0.5385, 0.0345], ["H", "4c", 0.0101, 0.9427, 0.6059], ["H", "4c", 0.0226, 0.3506, 0.6052], ["H", "4c", 0.0368, 0.6585, 0.2972], ["H", "4c", 0.1246, 0.7958, 0.1207], ["H", "4c", 0.1168, 0.507, 0.0929]], "relaxed_in": "r²SCAN", "starting_structure": "a measured one from the Crystallography Open Database"}, "values": {"filled_shells": {"P 3p": {"electrons_per_atom": 1.3, "centre_eV": -5.52, "lower_mark_eV": -8.4, "upper_mark_eV": -2.6}, "O 2p": {"electrons_per_atom": 5.1, "centre_eV": -2.58, "lower_mark_eV": -5.8, "upper_mark_eV": -1.0}, "N 2p": {"electrons_per_atom": 4.5, "centre_eV": -4.16, "lower_mark_eV": -8.8, "upper_mark_eV": -0.2}, "H 1s": {"electrons_per_atom": 0.4, "centre_eV": -6.87, "lower_mark_eV": -8.6, "upper_mark_eV": -3.9}}, "shares_within_0.3_eV_of_the_valence_band_top_percent": {"N 2p": 67, "O 2p": 30, "P 3p": 1, "the rest": 3}, "shares_within_0.3_eV_of_the_conduction_band_bottom_percent": {"H 1s": 10, "O 2p": 2, "N 2p": 1, "P 3p": 1, "the rest": 87}, "shares_of_the_highest_filled_state_percent": {"N 2p": 73, "O 2p": 22, "P 3p": 1, "the rest": 3}, "shares_of_the_lowest_empty_state_percent": {"H 1s": 10, "O 2p": 1, "the rest": 89}}, "ground_state": {"method": "r²SCAN", "program": "our DFT code", "energy_above_hull_meV_per_atom": 27, "magnetic_order": "none"}, "notes_on_the_results": {"notes": ["The rest of the states lies in shells that aren't named, such as most elements' outer s, or in no orbital, as between the atoms. At the conduction-band bottom it is so large that the named shells are a poor description. Most metals' empty p shells aren't projected on, so their neighbours' counts and shares take in part of that weight."]}, "run_times": {"this_property": ["Our DFT code, r²SCAN single point with density of states (42 atoms, 4×4×4 k-mesh, 8×8×8 k-mesh for the density of states): 2.6 min on 16 vCPUs (AMD EPYC)."]}}